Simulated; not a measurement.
{"formula": "Ca2IrCu3Sn4", "space_group": "P-4m2", "property": "Bader charges", "method": {"name": "r²SCAN, with Bader's analysis of the density", "program": "our DFT code", "known_error": "In our tests on over 100 crystals, our DFT code's and VASP's mean charges of an element differed by 0.01 e in the median, and by about 0.3 e at most, in perchlorates, where our DFT code's match a calculation with all the electrons."}, "notes": ["Sites are numbered by element in the order of the structure's list, and are given only where an element's atoms differ by 0.05 e or more.", "A Bader charge is not an oxidation state: in a salt it's usually smaller, and in an alloy it also counts how the atoms share the space.", "Our own script averages the atoms' charges, and gives any maximum of the density on a bond between two like atoms of a non-metal or metalloid to those atoms.", "Electrons between the atoms, as in an electride, count as an atom's unless the density has a maximum there.", "The values leave out spin–orbit coupling."], "structure": {"cell": {"a": 4.438, "c": 10.749}, "sites": [["Ca", "2g", 0, 0.5, 0.2407], ["Ir", "1a", 0, 0, 0], ["Cu", "1b", 0.5, 0.5, 0], ["Cu", "2g", 0, 0.5, 0.6356], ["Sn", "1c", 0.5, 0.5, 0.5], ["Sn", "1d", 0, 0, 0.5], ["Sn", "2g", 0, 0.5, 0.8708]], "relaxed_in": "r²SCAN", "starting_structure": "a calculated one from the Alexandria database"}, "values": {"mean_charges_e": {"Ca": 1.44, "Ir": -1.28, "Cu": -0.4, "Sn": -0.1}, "charges_of_unlike_sites_e": {"Cu1": -0.19, "Cu2": -0.51, "Sn1": -0.17, "Sn2": -0.19, "Sn3": -0.02}, "mean_basin_volumes_Å3": {"Ca": 14.9, "Ir": 26.6, "Cu": 18.0, "Sn": 25.3}}, "ground_state": {"method": "r²SCAN", "program": "our DFT code", "energy_above_hull_meV_per_atom": 88, "magnetic_order": "none"}, "run_times": {"this_property": ["Our DFT code, r²SCAN single point with Bader charges (10 atoms, 384 k-points): 75 s on 4 vCPUs (Intel Xeon)."]}}